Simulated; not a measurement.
{"formula": "Ti2CuB2", "space_group": "Cmmm", "property": "plasma frequency and Fermi velocity", "method": {"name": "r²SCAN", "program": "The DFT code and BoltzTraP2 26.3.1", "known_error": "In our tests on 28 metals, its plasma frequencies missed the measured ones by 13% in the median and were mostly too high, most of all in the magnets Fe and FeSn, at 1.7 and 2.6 times the measured."}, "notes": ["BoltzTraP2 interpolated the bands from 600 irreducible k-points. The sums over the Fermi surface are at 300 K, without spin–orbit coupling. The plasma frequency is Drude's, unscreened. All electrons are taken to have one mean free path λ, which isn't calculated. Correlations that make electrons heavier are left out."], "values": {"plasma_frequency_eV": 3.93, "rms_fermi_velocity_1e5_m_per_s": 4.26, "resistivity_times_mean_free_path_1e-16_ohm_m2": 14.0, "lowest_plasma_frequency_eV": 3.21, "highest_plasma_frequency_eV": 4.68, "resistivity_times_mean_free_path_along_best_axis_1e-16_ohm_m2": 9.79, "resistivity_times_mean_free_path_along_worst_axis_1e-16_ohm_m2": 19.4}, "structure": {"cell": {"a": 3.008, "b": 10.8, "c": 3.312}, "sites": [["Ti", "4i", 0, 0.1399, 0], ["Cu", "2c", 0.5, 0, 0.5], ["B", "4j", 0, 0.2923, 0.5]], "relaxed_in": "r²SCAN", "starting_structure": "a calculated one from the Open Quantum Materials Database"}, "ground_state": {"method": "r²SCAN", "program": "dft", "energy_above_hull_meV_per_atom": 25, "magnetic_order": "none"}, "notes_on_the_results": {"notes": ["The plasma frequency is 4.68 eV along a, 3.76 along c and 3.21 along b, with a root mean square of 3.93. On their own k-mesh, these sums have 0.35 states per eV and atom at the Fermi level.", "The resistivity times λ is 9.79 × 10⁻¹⁶ Ω m² along a, 16.4 along c and 19.4 along b, with a harmonic mean of 14.0."]}, "run_times": {"this_property": ["r²SCAN single point with band energies, 3 runs (5 atoms, 900 k-points): from 9 s (bands at 240 k-points) to 15 s (bands at 320 k-points) on 4 vCPUs (AMD EPYC), summing to 37 s.", "BoltzTraP2, band interpolation and Boltzmann transport, 2 runs (5 atoms, 4 bands): 5 s (240 irreducible k-points) and 6 s (600 irreducible k-points) on 4 vCPUs (AMD EPYC).", "Together these used 3.2 vCPU-minutes."]}}